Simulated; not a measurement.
{"formula": "Sr0.25Ca1.75SiO4", "space_group": "P2_1/c", "property": "random alloy", "of": {"alloy": "(Sr1-xCax)2SiO4", "x": 0.875}, "method": {"name": "r²SCAN on a special quasirandom cell of 112 atoms, at 0 K and without the entropy of mixing; the gap is HSE06's without spin–orbit coupling, self-consistent on one k-point, plus what a dense mesh adds in the end members, and with degenerate band edges averaged", "program": "The DFT code, and icet 4.0 for the arrangement"}, "notes": ["In our tests two codes' mixing energies differed by up to 1.3 meV per atom, which here would be 0.04 eV in the interaction parameter.", "The cell holds only 4 Sr atoms, so it is a rough stand-in for a random alloy, above all for the bowing.", "Sr is spread evenly over 2 kinds of site, though real atoms may prefer one."], "values": {"band_gap_eV": 6.53, "band_gap_with_spin_orbit_eV": 6.53, "gap_type": "direct", "valence_top_at": "Γ", "conduction_bottom_at": "Γ", "bowing_at_this_x_eV": 0.74, "end_members_gaps_in_this_structure_eV": {"Sr2SiO4": 6.34, "Ca2SiO4": 6.64}, "mixing_energy_meV_per_atom": 5.4, "interaction_parameter_eV_per_shared_site": 0.173, "formation_energy_eV_per_atom": -3.306, "density_g_per_cm3": 3.5, "volume_Å3_per_atom": 12.49, "volume_above_vegards_law_percent": 0.2}, "structure": {"cell": {"a": 5.528, "b": 6.786, "c": 10.5, "beta": 117.36}, "sites": [[{"Sr": 0.125, "Ca": 0.875}, "4e", 0.0208, -0.0027, 0.2987], [{"Sr": 0.125, "Ca": 0.875}, "4e", 0.2985, 0.1573, 0.0703], ["Si", "4e", 0.3482, 0.7187, 0.082], ["O", "4e", 0.15, 0.6709, 0.6381], ["O", "4e", 0.2718, 0.6711, 0.4286], ["O", "4e", 0.2786, 0.0124, 0.5588], ["O", "4e", 0.3308, 0.2476, 0.8071]], "relaxed_in": "r²SCAN", "starting_structure": "one between the relaxed Sr2SiO4 and Ca2SiO4, both begun in the structure of Sr2SiO4, which is a calculated one from the Materials Project"}, "ground_state": {"method": "r²SCAN", "program": "dft", "energy_above_hull_meV_per_atom": 18}, "notes_on_the_results": {"notes": ["Among measured and predicted phases the hull is of Ca2SiO4 (Pnma) and Sr2SiO4 (P2_1/c), and lies 13 meV per atom below the end members in this structure, from which the mixing energy is taken.", "The structure is the supercell's average, in Sr2SiO4's symmetry, and the atoms lie up to 0.22 Å from its sites. A learned potential took the relaxation's first steps, and DFT finished it.", "The formation energy is relative to fcc Ca, fcc Sr (ferromagnetic in r²SCAN, unlike the real metal; the moments lower that metal by about 8 meV per Sr atom), diamond Si and O₂ molecules."], "on_the_method": {"known_error": "In our tests on 19 crystals other than halides to which it gave over 6 eV, HSE06 missed the measured gap, mostly an edge of absorption, by 0.65 eV on average, and was usually too narrow."}}, "run_times": {"this_property": ["r²SCAN single point, 2 runs (28 atoms): 7 s (96 k-points) and 29 s (24 k-points, spin-polarised) on 16 vCPUs.", "r²SCAN relaxation (28 atoms, 24 k-points, 5 steps): 5 s on 16 vCPUs (AMD EPYC).", "r²SCAN single point with band energies, 2 runs (28 atoms, 24 k-points): 5 s (bands at 20 k-points) and 10 s (bands at 71 k-points) on 16 vCPUs (AMD EPYC).", "The learned potential PET-MAD, first guess at the structure, which DFT may not use (28 atoms): 14 s on 4 vCPUs (AMD EPYC).", "r²SCAN single point, 3 runs (28 atoms): from 9 s (30 k-points, spin-polarised) to 11 s (120 k-points) on 16 vCPUs (AMD EPYC), summing to 29 s.", "r²SCAN single point, 2 runs (28 atoms, 32 k-points): 9 to 10 s each on 4 vCPUs (AMD EPYC).", "r²SCAN relaxation, 3 runs: from 9 s (28 atoms, 30 k-points, 4 steps) to 67 s (112 atoms, 2×2×2 k-mesh, 5 steps) on 16 vCPUs (AMD EPYC), summing to 86 s.", "r²SCAN single point with band energies, 2 runs: 17 s (28 atoms, 30 k-points, bands at 74 k-points) and 19 s (112 atoms, 1 k-point, bands at 2 k-points) on 16 vCPUs (AMD EPYC).", "r²SCAN single point with band energies, 3 runs (28 atoms): from 5 s (4 k-points, bands at 2 k-points) to 8 s (30 k-points, bands at 5 k-points) on 4 vCPUs (AMD EPYC), summing to 18 s.", "The learned potential PET-MAD, relaxations of the shaken end members, with the choice of their supercell (112 atoms): 72 s on 4 vCPUs (AMD EPYC).", "HSE06 single point with band energies, 4 runs (28 atoms, bands at 2 k-points): from 20 s (18 k-points) to 35 s (4 k-points) on 16 vCPUs (AMD EPYC), summing to 1.7 min.", "icet and the learned potential PET-MAD, search for a special quasirandom structure, and its relaxation to start DFT from (112 atoms): 97 s on 4 vCPUs (AMD EPYC).", "r²SCAN+SOC single point with band energies, 2 runs (28 atoms, 4 k-points, bands at 2 k-points): 9 to 10 s each on 16 vCPUs (AMD EPYC).", "HSE06 single point with unfolded bands (112 atoms, 1 k-point, bands at 2 k-points): 11 min on 16 vCPUs (AMD EPYC).", "Together these used 4.7 vCPU-hours.", "Its runs, timed or not, include those on its pure end members."]}}